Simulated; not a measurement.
{"formula": "MgNi5Sb", "space_group": "P4/mmm", "property": "Bader charges", "method": {"name": "r²SCAN, with Bader's analysis of the density", "program": "our DFT code", "known_error": "In our tests on over 100 crystals, our DFT code's and VASP's mean charges of an element differed by 0.01 e in the median, and by about 0.3 e at most, in perchlorates, where our DFT code's match a calculation with all the electrons."}, "notes": ["Sites are numbered by element in the order of the structure's list, and are given only where an element's atoms differ by 0.05 e or more.", "A Bader charge is not an oxidation state: in a salt it's usually smaller, and in an alloy it also counts how the atoms share the space.", "Our own script averages the atoms' charges, and gives any maximum of the density on a bond between two like atoms of a non-metal or metalloid to those atoms.", "Electrons between the atoms, as in an electride, count as an atom's unless the density has a maximum there.", "The values leave out spin–orbit coupling."], "caution": "The crystal's structure or ground state is in some doubt; see the notes after the results.", "structure": {"cell": {"a": 3.622, "c": 7.115}, "sites": [["Mg", "1a", 0, 0, 0], ["Ni", "1c", 0.5, 0.5, 0], ["Ni", "4i", 0, 0.5, 0.2509], ["Sb", "1d", 0.5, 0.5, 0.5]], "relaxed_in": "r²SCAN", "starting_structure": "a calculated one from the Open Quantum Materials Database"}, "values": {"mean_charges_e": {"Mg": 1.59, "Ni": -0.36, "Sb": 0.21}, "charges_of_unlike_sites_e": {"Ni1": -0.48, "Ni2": -0.33}, "mean_basin_volumes_Å3": {"Mg": 4.8, "Ni": 13.7, "Sb": 19.9}}, "ground_state": {"method": "r²SCAN", "program": "our DFT code", "energy_above_hull_meV_per_atom": 163, "magnetic_order": "antiferromagnetic", "kind_of_order_is_decided_in_this_method": false}, "notes_on_the_results": {"notes": ["The remaining notes are on the crystal's structure and ground state.", "The magnetic order is undecided, since the lowest states are too close to rank with confidence. DFT often gives a metal weak moments that the real one lacks, so this one's may not be real."]}, "run_times": {"this_property": ["Our DFT code, r²SCAN single point with Bader charges (14 atoms, 484 k-points, spin-polarised): 26 s on 16 vCPUs (AMD EPYC)."]}}